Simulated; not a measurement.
{"formula": "K2Be(C2O4)2", "space_group": "Pnma", "property": "band gap", "method": {"name": "HSE06, without phonons or spin–orbit coupling, but for the values that name the coupling", "program": "dft", "known_error": "In our tests on crystals other than halides to which it gave 4 to 6 eV, HSE06 missed 14 measured band gaps by 0.4 eV on average, nearly always too narrow, and 28 edges of absorption by as much, either way."}, "values": {"band_gap_eV": 5.29, "gap_type": "direct", "valence_top_at": "Γ", "conduction_bottom_at": "Γ", "least_direct_gap_eV": 5.29, "band_gap_with_spin_orbit_eV": 5.29}, "structure": {"cell": {"a": 13.329, "b": 8.903, "c": 6.63}, "sites": [["K", "8d", 0.1044, 0.0019, 0.1887], ["Be", "4c", 0.2443, 0.25, 0.9221], ["C", "4c", 0.0907, 0.25, 0.7373], ["C", "4c", 0.1801, 0.25, 0.5863], ["C", "8d", 0.1436, 0.6627, 0.6775], ["O", "4c", 0.0032, 0.25, 0.6817], ["O", "4c", 0.1224, 0.25, 0.9217], ["O", "4c", 0.1681, 0.25, 0.4034], ["O", "4c", 0.2649, 0.25, 0.6807], ["O", "8d", 0.092, 0.5878, 0.7918], ["O", "8d", 0.2037, 0.6106, 0.5407]], "relaxed_in": "r²SCAN", "starting_structure": "a measured one from the Crystallography Open Database"}, "ground_state": {"method": "r²SCAN", "program": "dft", "energy_above_hull_meV_per_atom": 51, "band_gap_eV": 3.95, "magnetic_order": "none"}, "notes_on_the_results": {"notes": ["Spin–orbit coupling doesn't change the gap in r²SCAN on this structure, and so is taken not to change HSE06's."]}, "run_times": {"this_property": ["HSE06 single point with band energies (60 atoms, 8 k-points, bands at 4 k-points): 35 s on 32 vCPUs (AMD EPYC).", "r²SCAN+SOC single point with band energies (60 atoms, 12 k-points, with a search for the band edges over many further k-points): 39 s on 16 vCPUs (AMD EPYC).", "Together these used 29 vCPU-minutes.", "Of these, the runs added for a study of the band edges with spin–orbit coupling (methods run: r²SCAN+SOC) used 10 vCPU-minutes.", "A calculation may also rest on runs that weren't added for it."]}}